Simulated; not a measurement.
{"formula": "Ba2CuZn3Ga4", "space_group": "P-4m2", "property": "relaxed structure and formation energy", "method": {"name": "r²SCAN", "program": "dft", "known_error": "On alloys and other crystals with few anions or none in our tests, it missed measured formation enthalpies by 0.05 eV per atom and volumes by 1.5% on average. Its competing phases and elements may have used any of our builds. Put on one zero, their energies agreed within 0.13 meV per atom in nine of ten, but about one magnetic run in fifty ended in another state."}, "notes": ["A learned potential took the relaxation's first steps, and DFT finished it. No distortion of lower symmetry was looked for, except any that an order of spins or orbitals brings, so the crystal may be unstable against one.", "The hull is built from a list of measured and predicted phases of these elements, in the same method. Most of those were relaxed by a learned potential and then loosely by DFT, which in a few left the potential's cell as it was.", "In our tests the cohesive energies of 22 transition metals missed by 0.4 eV per atom on average, and a compound carries its elements' errors in proportion.", "The states at the Fermi level are averaged over about 0.1 eV.", "A label such as Zn1 counts that element's sites, in the structure's order.", "The formation energy is relative to bcc Ba, fcc Cu, hcp Zn and α-Ga.", "Our list of phases has no other structure of this formula, so none was compared."], "structure": {"cell": {"a": 4.477, "c": 10.778}, "sites": [["Ba", "2g", 0, 0.5, 0.245], ["Cu", "1a", 0, 0, 0], ["Zn", "1b", 0.5, 0.5, 0], ["Zn", "2g", 0, 0.5, 0.6311], ["Ga", "1c", 0.5, 0.5, 0.5], ["Ga", "1d", 0, 0, 0.5], ["Ga", "2g", 0, 0.5, 0.8858]], "relaxed_in": "r²SCAN", "before_relaxation": {"source": "a calculated one from the Alexandria database", "space_group": "P-4m2", "cell": {"a": 4.59, "c": 10.622}, "sites": [["Ba", "2g", 0, 0.5, 0.2452], ["Cu", "1a", 0, 0, 0], ["Zn", "1b", 0.5, 0.5, 0], ["Zn", "2g", 0, 0.5, 0.6316], ["Ga", "1c", 0.5, 0.5, 0.5], ["Ga", "1d", 0, 0, 0.5], ["Ga", "2g", 0, 0.5, 0.8867]]}}, "values": {"formation_energy_eV_per_atom": -0.333, "energy_above_hull_meV_per_atom": 69, "cohesive_energy_eV_per_atom": 2.71, "band_gap_eV": 0.0, "states_at_fermi_level_per_eV_per_atom": 0.49, "unenhanced_sommerfeld_coefficient_mJ_per_K2_per_mol_of_atoms": 1.16, "density_g_per_cm3": 6.25, "volume_Å3_per_atom": 21.6, "magnetic_order": "none", "dimensions_of_bonding": 3, "is_polar": false, "nearest_neighbours_Å": {"Cu–Ga": 2.55, "Zn–Ga": 2.55, "Ba–Zn": 3.44}, "neighbours": {"Ba": "6 Zn (4 at 3.44 and 2 at 3.46 Å), 2 Cu at 3.46 Å and 8 Ga (4 at 3.47 and 4 at 3.54 Å)", "Cu": "4 Ga at 2.55 Å, 4 Zn at 3.17 Å and 4 Ba at 3.46 Å", "Zn1": "4 Ga at 2.55 Å, 4 Cu at 3.17 Å and 4 Ba at 3.46 Å", "Zn2": "5 Ga (4 at 2.65 and 1 at 2.75 Å) and 4 Ba at 3.44 Å", "Ga1 and Ga2": "4 Zn at 2.65 Å, 4 Ga at 3.17 Å and 4 Ba at 3.54 Å [distorted cuboctahedron]", "Ga3": "2 Cu at 2.55 Å, 3 Zn (2 at 2.55 and 1 at 2.75 Å) and 4 Ba at 3.47 Å"}, "lowest_mixture_of_other_formulas": [{"formula": "BaGa2", "space_group": "P6/mmm", "share_of_atoms": 0.535, "formation_energy_eV_per_atom": -0.577, "structure_is_from": "the Materials Project"}, {"formula": "Cu5Zn8", "space_group": "I-43m", "share_of_atoms": 0.26, "formation_energy_eV_per_atom": -0.126, "structure_is_from": "the Materials Project"}, {"formula": "BaZn13", "space_group": "Fm-3c", "share_of_atoms": 0.151, "formation_energy_eV_per_atom": -0.216, "structure_is_from": "the Materials Project"}, {"formula": "BaGa4", "space_group": "I4/mmm", "share_of_atoms": 0.054, "formation_energy_eV_per_atom": -0.509, "structure_is_from": "the Materials Project"}], "energy_above_that_mixture_meV_per_atom": 69}, "notes_on_the_results": {"notes": ["No lower state came from starting with parallel spins."]}, "run_times": {"relaxation_and_ground_state": ["The learned potential PET-MAD, first guess at the structure, which DFT may not use (10 atoms): 17 s on 4 vCPUs (AMD EPYC).", "r²SCAN single point, 5 runs (10 atoms): from 14 s (144 k-points, light settings) to 27 s (384 k-points) on 4 vCPUs (AMD EPYC), summing to 1.8 min.", "r²SCAN relaxation, 2 runs (10 atoms): 11 s (196 k-points, 5 steps) and 17 s (384 k-points, 4 steps) on 16 vCPUs.", "r²SCAN single point with band energies (10 atoms, 196 k-points, bands at 121 k-points): 24 s on 16 vCPUs (AMD EPYC).", "Together these used 22 vCPU-minutes."]}}